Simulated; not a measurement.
{"material": "amorphous Si₆₈P₂₀K₁₂ oxide", "nominal_atomic_percent": {"K": 4.11, "O": 65.75, "P": 6.85, "Si": 23.29}, "how_its_cells_were_made": "The learned potential PET-MAD-S 1.6 cooled 6 melts of about 100 atoms (starting temperature 3800 to 4500 K) at 83 to 98 K/ps, with its pressure corrected to DFT's, to 45% of their starting temperature, and then to 300 K in a few ps. VASP, in r²SCAN+rVV10 without spin, then relaxed each glass's atoms and volume at 0 K. Springs kept the hot anions from pairing. So fast a quench leaves more disorder than a real glass has, and the composition may really crystallise or unmix.", "cell": "Number 5 of 6. One cell's values scatter about the glass's.", "atoms_in_the_cell": {"K": 3, "O": 65, "P": 7, "Si": 23}, "structure": {"method": "A learned potential's quench, last relaxed in r²SCAN+rVV10 by our DFT code.", "cubic_cell_side_angstrom": 11.453, "positions_angstrom": {"K": [[9.67, 0.02, 5.86], [6.42, 2.73, 11.29], [0.18, 2.33, 9.06]], "O": [[6.53, 4.39, 5.6], [2.83, 2.44, 2.87], [3.75, 10.94, 10.52], [4.65, 3.14, 7.94], [2.31, 0.53, 8.56], [4.66, 7.12, 2.16], [5.78, 5.0, 3.16], [4.0, 0.54, 1.49], [8.43, 10.23, 10.74], [9.73, 6.65, 10.82], [7.34, 6.93, 5.78], [4.89, 0.53, 8.31], [7.93, 9.04, 4.31], [2.45, 3.84, 9.02], [0.52, 6.39, 5.4], [9.52, 5.15, 5.8], [2.93, 8.9, 3.1], [1.54, 9.2, 8.36], [2.1, 11.41, 3.3], [3.87, 2.08, 10.12], [9.93, 0.51, 9.65], [7.43, 5.31, 7.93], [7.52, 9.97, 1.84], [10.53, 4.33, 0.15], [9.38, 0.43, 3.3], [2.66, 5.3, 6.4], [10.53, 9.52, 9.56], [0.85, 8.89, 5.87], [6.13, 11.34, 0.1], [9.62, 4.14, 8.14], [5.91, 1.5, 6.08], [10.6, 8.55, 0.87], [8.31, 0.89, 1.02], [0.4, 6.24, 0.95], [0.63, 7.63, 10.21], [4.78, 4.41, 10.11], [1.09, 3.96, 1.7], [3.2, 5.02, 2.67], [8.62, 6.72, 3.43], [8.26, 4.53, 10.13], [3.29, 1.5, 6.48], [8.59, 10.31, 8.18], [1.41, 10.0, 1.14], [10.49, 5.02, 2.62], [6.22, 2.49, 3.71], [4.49, 9.42, 1.0], [10.34, 2.23, 1.69], [0.21, 4.14, 6.73], [11.09, 7.54, 7.73], [8.19, 4.09, 3.5], [9.84, 7.97, 5.46], [9.74, 2.58, 6.14], [0.83, 0.75, 6.55], [1.4, 4.12, 4.37], [5.14, 6.15, 6.99], [2.8, 10.54, 6.54], [0.18, 9.58, 3.12], [3.2, 7.91, 6.67], [7.43, 2.81, 8.55], [8.34, 5.31, 1.19], [6.88, 11.39, 4.12], [4.4, 0.69, 4.08], [4.14, 6.52, 4.63], [5.51, 9.32, 3.41], [10.45, 11.19, 1.16]], "P": [[3.87, 3.54, 9.33], [8.12, 4.09, 8.6], [11.36, 4.83, 1.37], [9.33, 10.63, 9.42], [2.2, 0.49, 6.97], [9.67, 0.94, 1.94], [10.07, 3.97, 6.51]], "Si": [[11.26, 9.87, 1.52], [6.68, 3.98, 4.05], [7.66, 10.93, 0.52], [4.79, 1.71, 7.2], [1.75, 9.94, 2.76], [9.14, 5.23, 11.26], [5.89, 1.12, 4.51], [11.08, 7.35, 11.41], [4.4, 8.69, 2.43], [0.17, 8.52, 8.92], [4.45, 5.9, 3.18], [3.77, 6.47, 6.21], [2.15, 3.87, 2.99], [11.25, 7.65, 6.11], [3.33, 0.92, 2.92], [6.63, 5.71, 6.55], [1.21, 4.98, 5.75], [8.44, 7.6, 4.79], [7.0, 9.96, 3.38], [3.71, 0.63, 9.42], [4.6, 10.91, 0.44], [2.12, 9.09, 6.85], [8.86, 5.3, 2.75]]}}, "density": {"method": "The volume that VASP's r²SCAN+rVV10 gave after the learned potential's quench.", "known_error": "It was 4% from the measured density (root mean square) in 45 oxide glasses and dense films.", "g_per_cm3": 2.23}, "thermal_conductivity": {"method": "Calculated by the harmonic theory of Allen and Feldman, in r²SCAN+rVV10 without spin, by our plane-wave PAW DFT code. That relaxed the cell's atoms again at its volume, to 0.003 eV/Å, and found its force constants by perturbation theory, at 500 eV and Γ. They were interpolated to 4×4×4 wavevectors, with the long-ranged forces of the Born charges. A mode's diffusivity sums its couplings to the others by the heat flux, and we gave that sum's delta function a Gaussian's standard deviation of 1.5 meV, which is four spacings of the lower half of the modes. The modes have Bose–Einstein statistics, and the structure is frozen at every temperature. Anharmonicity, the long free paths of sound waves, any electrons' heat and a film's interfaces are left out.", "known_error": "It usually reads low, and it failed its check on films. For about 55 bulk oxide glasses at room temperature, it gave a median 0.8 of the measured value, and 0.65 to 1.1 for eight in ten. About a quarter of those were measured as diffusivities, which we multiplied by our own heat capacities. For 19 oxide and nitride films the median was 0.8 too, but that range was 0.5 to 1.6, and it predicted the changes between one laboratory's films no better than assuming none. In–Zn and In–Ga–Zn oxides read 0.45 to 0.75, and no oxide of Hf or Zr could be checked. Other temperatures are nearly unchecked, and the cold values can be much lower still, as Si₃N₄'s was at 100 K.", "at_300_k_w_per_m_k": 0.727, "along_x_y_and_z_at_300_k_w_per_m_k": [0.799, 0.739, 0.643], "by_temperature_w_per_m_k": {"100 K": 0.395, "150 K": 0.525, "200 K": 0.614, "250 K": 0.679, "300 K": 0.727, "400 K": 0.794, "500 K": 0.836, "600 K": 0.863}}, "dielectric_response": {"method": "Perturbation theory in r²SCAN+rVV10 by our DFT code, on a shifted 2×2×2 mesh, with the ions' part from the harmonic modes at Γ. One soft mode can dominate that part in a cell.", "known_error": "These weren't themselves checked against measurements. In 356 oxide cells both constants were a median 2% above those of a method in VASP, whose static constant erred by about 25% against measured oxides. That one was 1.6 to 1.8 times too high for five of nine films with much La or Zr, and only 0.4 to 0.6 of the four highest measured constants, those of Nb₂O₅, SrTa₂O₆, LaLuO₃ and a bismuth borate.", "electronic_dielectric_constant": 2.14, "static_dielectric_constant": 4.36, "mean_born_charges_e": {"K": 1.21, "O": -1.54, "P": 3.22, "Si": 3.2}}, "run_times": ["r²SCAN+rVV10 relaxation, perturbation theory with a field and Allen–Feldman sums in our DFT code (98 atoms): 453 s on 16 vCPUs (AMD EPYC)."]}